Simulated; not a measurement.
{"formula": "La2Ir2O7", "space_group": "Fd-3m", "property": "relaxed structure and formation energy", "method": {"name": "r²SCAN", "program": "Our DFT code, and our DFT code for spin–orbit coupling, in r²SCAN's locally collinear form", "known_error": "On oxides and halides in our tests, it missed measured formation enthalpies by 0.07 eV per atom and volumes by 1% on average. Its competing phases and elements may have used any of our builds. Put on one zero, their energies agreed within 0.13 meV per atom in nine of ten, but about one magnetic run in fifty ended in another state."}, "notes": ["A learned potential took the relaxation's first steps, and DFT finished it. No distortion of lower symmetry was looked for, except any that an order of spins or orbitals brings, so the crystal may be unstable against one.", "The hull is built from a list of measured and predicted phases of these elements, in the same method. Most of those were relaxed by a learned potential and then loosely by DFT, which in a few left the potential's cell as it was.", "In our tests the cohesive energies of 22 transition metals missed by 0.4 eV per atom on average, and a compound carries its elements' errors in proportion.", "The states at the Fermi level are averaged over about 0.1 eV.", "A label such as O1 counts that element's sites, in the structure's order.", "The formation energy is relative to double hcp La, fcc Ir and O₂ molecules.", "Our list of phases has no other structure of this formula, so none was compared.", "Without a U, r²SCAN can turn an insulating oxide or halide with moments into a metal.", "r²SCAN can give a metal moments that are too large, or that the real one lacks, and can choose the wrong order."], "caution": "Some of these results are doubtful; see the notes after them.", "structure": {"origin_choice": 2, "cell": {"a": 10.495}, "sites": [["La", "16c", 0, 0, 0], ["Ir", "16d", 0.5, 0.5, 0.5], ["O", "8a", 0.125, 0.125, 0.125], ["O", "48f", 0.4214, 0.125, 0.125]], "relaxed_in": "r²SCAN", "before_relaxation": {"source": "a calculated one from the Alexandria database", "space_group": "Fd-3m", "origin_choice": 2, "cell": {"a": 10.564}, "sites": [["La", "16c", 0, 0, 0], ["Ir", "16d", 0.5, 0.5, 0.5], ["O", "8a", 0.125, 0.125, 0.125], ["O", "48f", 0.4203, 0.125, 0.125]]}}, "values": {"formation_energy_eV_per_atom": -2.206, "energy_above_hull_meV_per_atom": 22, "cohesive_energy_eV_per_atom": 6.02, "band_gap_eV": 0.0, "states_at_fermi_level_per_eV_per_atom": 0.38, "unenhanced_sommerfeld_coefficient_mJ_per_K2_per_mol_of_atoms": 0.9, "density_g_per_cm3": 8.9, "volume_Å3_per_atom": 13.14, "magnetic_order": "antiferromagnetic", "kind_of_order_is_decided_in_this_method": false, "net_moment_μB_per_formula_unit": 0.0, "formation_energy_with_spin_orbit_eV_per_atom": -2.231, "band_gap_with_spin_orbit_eV": 0.0, "states_at_fermi_level_with_spin_orbit_per_eV_per_atom": 0.43, "dimensions_of_bonding": 3, "is_polar": false, "nearest_neighbours_Å": {"Ir–O": 2.03, "La–O": 2.27}, "neighbours": {"La": "8 O (2 at 2.27 and 6 at 2.58 Å, the nearest two 180° apart)", "Ir": "6 O at 2.03 Å [IrO₆ octahedron, angles 84 to 96°]", "O1": "4 La at 2.27 Å", "O2": "2 Ir at 2.03 Å (132° apart) and 2 La at 2.58 Å"}, "shortest_distances_of_other_pairs_Å": {"La–La": 3.71, "La–Ir": 3.71, "Ir–Ir": 3.71}, "lowest_mixture_of_other_formulas": [{"formula": "La3Ir3O11", "space_group": "Pn-3", "share_of_atoms": 0.895, "formation_energy_eV_per_atom": -2.205, "structure_is_from": "the Materials Project"}, {"formula": "La5Ir2O12", "space_group": "C2/m", "share_of_atoms": 0.091, "formation_energy_eV_per_atom": -2.809, "structure_is_from": "Alexandria"}, {"formula": "Ir", "share_of_atoms": 0.014}], "energy_above_that_mixture_meV_per_atom": 22}, "notes_on_the_results": {"notes": ["The values with spin–orbit coupling rest on a further run, with no atom moved and the spins started along c. All the others leave it out. In our tests on six compounds, our DFT code and VASP differed by 0.01 eV per atom on average in the coupling's effect on the formation energy. The states vary steeply with energy near the Fermi level, so their average can be far from the density at that level itself.", "Through its 8 O, La shares edges with 6 La and 6 Ir. Through its 6 O, Ir shares edges with 6 La, and corners with 6 Ir (Ir–O–Ir 132°).", "The relaxed crystal is itself among the listed phases, one built by analogy with a form of Pr₂Ir₂O₇.", "The magnetic order is undecided, since the lowest states are too close to rank with confidence.", "The moments vanish in a run with spin–orbit coupling, so the magnetic order that is given may exist only without it.", "The run with the coupling was started afresh, and also from larger moments. The starts ended within 0.1 meV per atom of each other, and the first is given.", "With spin–orbit coupling, Ir's spin density can point many ways within each atom, and r²SCAN has no unique form for that. The run with it takes the locally collinear form, which follows the spin's direction at each point. The gap and Ir's spin can depend strongly on that choice, and on the code. The projected form, which is our DFT code's default and takes only the spin along one axis, tends to give narrower gaps, and the multicollinear form wider ones. None is known to be the most accurate. We haven't tested this form's energies or densities of states against another code."]}, "run_times": {"relaxation_and_ground_state": ["The learned potential PET-MAD, first guess at the structure, which DFT may not use (22 atoms): 14 s on 4 vCPUs (Intel Xeon).", "Our DFT code, r²SCAN single point, 13 runs: from 7 s (22 atoms, 3×3×3 k-mesh, spin-polarised) to 5.0 min (44 atoms, 216 k-points, spin-polarised) on 4 vCPUs, summing to 11 min.", "Our DFT code, r²SCAN single point, 3 runs (spin-polarised): from 7 s (22 atoms, 432 k-points) to 79 s (44 atoms, 64 k-points, light settings) on 16 vCPUs, summing to 2.0 min.", "Our DFT code, r²SCAN relaxation, 2 runs (22 atoms, 5×5×5 k-mesh, spin-polarised): 16 s (4 steps) and 18 s (5 steps) on 4 vCPUs (AMD EPYC 9R45).", "Our DFT code, r²SCAN relaxation (44 atoms, 64 k-points, spin-polarised, 5 steps): 44 s on 16 vCPUs (Intel Xeon).", "Our DFT code, r²SCAN single point (22 atoms, 5×5×5 k-mesh, spin-polarised, light settings): 8.2 min on 4 vCPUs (Intel Xeon Platinum 8488C).", "Our DFT code, r²SCAN single point with band energies (44 atoms, 216 k-points, bands at 66 k-points, spin-polarised): 7 s on one H100 GPU.", "Our DFT code, r²SCAN single point (44 atoms, 32 k-points, with the density of states on a finer mesh, spin-polarised): 56 s on 16 vCPUs (Intel Xeon).", "Our DFT code, r²SCAN+SOC single point, 2 runs (44 atoms, 32 k-points, with the density of states on a finer mesh): 6.0 to 8.9 min each on 16 vCPUs (Intel Xeon).", "Together these used 6.3 vCPU-hours and 7 s of an H100."]}}